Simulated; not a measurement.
{"formula": "NiRhCu2", "space_group": "C2/m", "property": "orbital make-up of the electronic states", "method": {"name": "r²SCAN, with Löwdin's projections of the states", "program": "our DFT code", "known_error": "In our tests on 61 crystals, our DFT code and VASP agreed within 0.05 eV on a centre and 1 point on a share nine times in ten, but another choice of orbitals often changes a share by 10 to 60% of itself, and typically moves a centre by 0.1 eV, or by 0.3 for an early metal's d and 0.7 for a metal's p."}, "notes": ["Our DFT code projects the states on free atoms' orbitals, made orthogonal by Löwdin's method, and our own script averages over energy, so counts and shares are approximate.", "A shell's centre is the mean energy of the middle 80% of its filled states, over all its element's atoms, and its marks are the means around their 10% and 90% points. Its count includes its share of the bonds, so a formally empty shell has one too.", "Energies are from the Fermi level, and states are counted down to −12 eV. A shell may have gaps between its marks, so its centre is a mean and needn't be a level. Weight in a distant band can pull a mark far out, and the centre too.", "Densities of states are of both spins, and are converged to about 5%, except beside narrow peaks and in dips. Those at the Fermi level are averaged over about 0.1 eV, so beside a steep edge they take in its tail.", "The rest of the states lies in shells that aren't named, such as most elements' outer s, or in no orbital, as between the atoms. Most metals' empty p shells aren't projected on, so their neighbours' counts and shares take in part of that weight."], "caution": "The crystal's structure or ground state is in some doubt; see the notes after the results.", "values": {"filled_shells": {"Ni 3d": {"electrons_per_atom": 8.8, "centre_eV": -1.7, "lower_mark_eV": -3.8, "upper_mark_eV": -0.4}, "Rh 4d": {"electrons_per_atom": 8.4, "centre_eV": -2.8, "lower_mark_eV": -5.1, "upper_mark_eV": -0.5}, "Cu 3d": {"electrons_per_atom": 9.7, "centre_eV": -2.78, "lower_mark_eV": -4.3, "upper_mark_eV": -1.2}}, "states_at_the_fermi_level_per_eV_per_atom": 0.87, "mean_states_per_eV_per_atom_in_ranges_from_the_fermi_level": {"−1.5 to 0 eV": 1.68, "−0.3 to 0 eV": 0.99, "0 to 0.3 eV": 0.76, "0 to 1.5 eV": 0.48}, "shares_at_the_fermi_level_percent": {"Rh 4d": 40, "Ni 3d": 36, "Cu 3d": 14, "the rest": 10}, "states_at_the_fermi_level_per_eV_per_atom_of_its_element": {"Ni 3d": 1.27, "Rh 4d": 1.4, "Cu 3d": 0.24}}, "structure": {"cell": {"a": 8.53, "b": 2.57, "c": 4.415, "beta": 100.8}, "sites": [["Ni", "2a", 0, 0, 0], ["Rh", "2d", 0, 0.5, 0.5], ["Cu", "4i", 0.253, 0, 0.7577]], "relaxed_in": "r²SCAN", "starting_structure": "a calculated one from the Alexandria database"}, "ground_state": {"method": "r²SCAN", "program": "our DFT code", "energy_above_hull_meV_per_atom": 52, "magnetic_order": "ferromagnetic", "kind_of_order_is_decided_in_this_method": false}, "notes_on_the_results": {"notes": ["Within 1.5 eV of the Fermi level the density of states, per eV and atom and averaged over about 0.1 eV, is highest (2.08) at −1.20 eV. Within 1.5 eV of the Fermi level it is lowest (0.28) at the upper end of that range.", "The remaining notes are on the crystal's structure and ground state.", "The magnetic order is undecided, since the lowest states are too close to rank with confidence. DFT often gives a metal weak moments that the real one lacks, so this one's may not be real.", "The ground state leaves out spin–orbit coupling, which is strong on Rh, and can change or remove the moments, and with them the order and any gap."]}, "run_times": {"this_property": ["Our DFT code, r²SCAN single point with density of states, 2 runs (4 atoms, 10,935-point k-mesh for the density of states, spin-polarised): 44 s (1,568 k-points) and 2.6 min (5,808 k-points) on 16 vCPUs."]}}